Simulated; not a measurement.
{"formula": "Sr2ZnO3", "space_group": "Pnma", "property": "electric field gradients and quadrupole couplings", "method": {"name": "r²SCAN", "program": "dft", "known_error": "In our tests on 74 crystals, 83 quadrupole couplings of various elements lay typically 10% from the measured ones, and within 25% four times in five, though small ones can be far off."}, "notes": ["The gradients are for atoms at rest. Vzz is the tensor's principal value of largest size. A coupling is the size of eQVzz/h, for the isotope's tabulated quadrupole moment Q (Stone, IAEA, INDC(NDS)-0833, 2021). A site's number counts its element's sites in the structure's order.", "The remaining notes are on the crystal's structure and ground state.", "The gap in r²SCAN is typically 20 to 30% too narrow, by our tests."], "caution": "Some of these results are doubtful; see the notes after them.", "structure": {"cell": {"a": 7.222, "b": 3.485, "c": 13.917}, "sites": [["Sr", "4c", 0.0912, 0.25, 0.2175], ["Sr", "4c", 0.2196, 0.25, 0.9514], ["Zn", "4c", 0.1121, 0.25, 0.6248], ["O", "4c", 0.0197, 0.25, 0.4], ["O", "4c", 0.1655, 0.25, 0.7667], ["O", "4c", 0.363, 0.25, 0.5711]], "relaxed_in": "r²SCAN", "starting_structure": "a guess, made by putting other elements into another crystal's structure, and relaxing or resizing it with learned potentials"}, "values": {"sites": {"Sr1": {"Vzz_1e21_V_per_m2": -3.88, "asymmetry": 0.83, "isotope": "87Sr", "quadrupole_coupling_size_MHz": 28.6, "highest_NQR_line_MHz": 4.5}, "Sr2": {"Vzz_1e21_V_per_m2": -6.44, "asymmetry": 0.3, "isotope": "87Sr", "quadrupole_coupling_size_MHz": 47.5, "highest_NQR_line_MHz": 7.86}, "Zn": {"Vzz_1e21_V_per_m2": 1.78, "asymmetry": 0.57, "Vzz_axis": "at 75° to its shortest bond (to O)", "isotope": "67Zn", "quadrupole_coupling_size_MHz": 5.26, "highest_NQR_line_MHz": 1.49}, "O1": {"Vzz_1e21_V_per_m2": 6.18, "asymmetry": 0.79, "isotope": "17O", "quadrupole_coupling_size_MHz": 3.82, "highest_NQR_line_MHz": 1.05}, "O2": {"Vzz_1e21_V_per_m2": 5.0, "asymmetry": 0.2, "isotope": "17O", "quadrupole_coupling_size_MHz": 3.1, "highest_NQR_line_MHz": 0.921}, "O3": {"Vzz_1e21_V_per_m2": 4.95, "asymmetry": 0.04, "isotope": "17O", "quadrupole_coupling_size_MHz": 3.07, "highest_NQR_line_MHz": 0.919}}}, "ground_state": {"method": "r²SCAN", "program": "dft", "energy_above_hull_meV_per_atom": 6, "magnetic_order": "none"}, "notes_on_the_results": {"notes": ["Where the asymmetry is near 1, Vzz's sign and axis say little."]}, "run_times": {"this_property": ["r²SCAN single point with electric field gradients (24 atoms, 112 k-points): 23 s on 4 vCPUs (AMD EPYC)."]}}